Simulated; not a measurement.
{"formula": "Sr2ZrRh4Sb3", "space_group": "P-4m2", "property": "optical response and colour of a metal", "method": {"name": "r²SCAN", "program": "dft", "known_error": "In our tests on 21 metals, its reflectance near 633 nm missed the measured one by 4 percentage points in the median, but by 19 to 28 in copper, TiN and AuAl₂, and in an earlier test by 38 in VN."}, "notes": ["The spectrum is that of independent particles, without local fields or spin–orbit coupling. The free electrons' damping isn't calculated, but taken as 0.1 eV. The transitions between bands are smeared by 0.1 eV, and their lifetimes, which would smooth peaks and dips, are left out.", "A reflectance is a flat surface's at normal incidence, and the colour is that of its mirror reflection in daylight. They and ε are means over polarisations. The film is free-standing and has that mean ε, and the sunlight is AM1.5G. The sphere is far smaller than the wavelength, and a value for a range is a mean over photon energy. The dip is the lowest clear local minimum from 390 to 750 nm, and its place is only rough.", "The lowest plasmon is taken as the first energy at which ε₁ rises through zero with an ε₂ under 2, or under 5 if that zero is sharp. The strongest peak of energy loss can lie far higher. Over 8 eV ε₁ often grazes zero, so the plasmon can be many eV wide, and another zero could have counted. Its energy hasn't been tested against measurement."], "values": {"unscreened_plasma_energy_of_free_electrons_eV": 2.47, "least_unscreened_plasma_energy_over_polarisations_eV": 2.21, "polarisation_of_plasmon_and_onset": "across c", "lowest_plasmon_eV": 13.97, "interband_onset_eV": null, "reflectance_percent": {"450 nm": 49, "550 nm": 42, "633 nm": 45, "650 nm": 46}, "permittivity_at_633_nm": {"ε1": 3.6, "ε2": 11}, "dip_in_reflectance": {"wavelength_nm": 550, "reflectance_percent": 41}, "interband_ε2": {"0.5 eV": 54, "0.75 eV": 25, "1 eV": 23, "1.25 eV": 18, "1.5 eV": 14, "2 eV": 11, "3 eV": 11, "5 eV": 6.5}, "colour_CIELAB": {"L*": 71, "a*": 4, "b*": -6, "C*": 7}, "sunlight_absorbed_by_an_opaque_piece_percent": 51, "daylight_through_a_10_nm_film_percent": 34, "width_of_hyperbolic_range_eV": 0.0, "absorption_of_a_small_sphere_in_water_um2_per_um3": {"400 to 700 nm": 16, "700 to 1350 nm": 7.4}, "mean_interband_ε2_from_800_to_2500_nm": 24}, "structure": {"cell": {"a": 4.4, "c": 11.299}, "sites": [["Sr", "2g", 0, 0.5, 0.2586], ["Zr", "1a", 0, 0, 0], ["Rh", "1c", 0.5, 0.5, 0.5], ["Rh", "1d", 0, 0, 0.5], ["Rh", "2g", 0, 0.5, 0.8636], ["Sb", "1b", 0.5, 0.5, 0], ["Sb", "2g", 0, 0.5, 0.63]], "relaxed_in": "r²SCAN", "starting_structure": "a calculated one from the Alexandria database"}, "ground_state": {"method": "r²SCAN", "program": "dft", "energy_above_hull_meV_per_atom": 91, "magnetic_order": "none"}, "notes_on_the_results": {"notes": ["The free electrons' plasma energy is 2.47 eV (2.6 across c and 2.2 along c). The plasmon is given for light polarised across c, where the crystal conducts best. That polarisation's ε₁ first rises through zero at 1.17 eV, but with an ε₂ of 12 that is too damped to count as a plasmon. The lowest zero that is sharp, or has little loss, is the plasmon at 13.97 eV.", "Up to 8 eV, the mean ε₂ of the transitions between bands has a local peak of 17 at 2.7 eV. For light polarised across c, the ε₂ of the transitions between bands is already over 1 at 0.3 eV, the lowest energy that is looked at, so no onset is given. A clear window, in which it stays under 1 just above the plasmon, is looked for only where the plasmon lies under 5 eV.", "At 633 nm, by axis, ε is 9.0 + 11i across c and −7.1 + 12i along c. Depending on the polarisation, it reflects 38% across c and 60% along c, a contrast of 22 points.", "The absorption of a small sphere of it in water has no strong, clear peak between 0.5 and 5 eV, but rises to 62 μm² per μm³ by 5 eV. The sphere's plasmon needs ε₁ near −3.5 and a small ε₂.", "From 1.18 eV to 2.21 eV, ε₁ is negative for one polarisation and positive for another, and that is the widest of several such stretches. But to count as hyperbolic it has to be larger in size than ε₂ in both, and no such range is 0.05 eV wide. Within that stretch it comes nearest at 1.92 eV, where ε is 8.8 + 11i across c and −8.2 + 14i along c."]}, "run_times": {"this_property": ["r²SCAN single point with independent-particle optics (10 atoms, 294 k-points, 147-point k-mesh for the optics, 172 bands, k·p interpolation between the k-points): 67 s on 4 vCPUs (AMD EPYC)."]}}